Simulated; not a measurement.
{"step": "SiH2Cl2* → SiH2Cl* + Cl*", "covered_by": "Si*, 21 in the cell, or 13.7 a nm²", "face": "NbSi₂(10-12)", "about": "Part of a network of reactions for the thermal atomic layer deposition of NbSi2 on itself. The slab was cut from the crystal at rev-vdW-DF2's lattice (a = 4.810, c = 6.607 Å), and is 7.6 Å thick, with its lowest 52% of atoms held and Si outermost. In rev-vdW-DF2 it had the lowest surface energy, by only 1 to 3%, of 24 endings of 6 low-index faces that aren't polar, each in its smallest cell, at chemical potentials midway between those of the film's equilibria with its two neighbouring solids. In rev-vdW-DF2's tests of this slab with Cl, CO and an adatom, a finer k-mesh than the energies' moved an energy of adsorption by up to 0.006 eV (0.5%), a wider cell (where the site was the same) by 0.01 eV (1.0%), and more held layers by 0.03 eV (2.5%), where the percentages are of those energies' mean size.", "method": "Plane-wave PAW DFT in our DFT code. rev-vdW-DF2 made the structures and vibrations, from starts that learned potentials proposed, and r²SCAN+rVV10, optB88-vdW and RPBE are single points on those structures. optB88-vdW is close kin to rev-vdW-DF2, so their agreement shows little. RPBE has no dispersion, so it binds large fragments too weakly, to the slab and to each other. A star marks what is adsorbed. Energies are electronic, with no zero-point energy unless they say so. PET-MAD ran with D3 dispersion. The slab is Nb27Si60, with its lowest 45 atoms held, in a cell of 1.53 nm² by 27.5 Å, with a dipole correction. Its k-mesh is 2×2 shifted for structures and 3×3 shifted for energies, which are extrapolated from a Gaussian smearing of 0.2 eV. Each energy had a search for lower electronic states. rev-vdW-DF2's also tested for a magnet, and the other methods have spin only where it found one. In a bond or a structure the slab's atoms are marked (s) and the layer's (l), and z is from the slab's highest atom under the layer alone. Atoms count as bonded within 1.22 times the sum of their covalent radii plus 0.1 Å, and hollows of different stacking aren't told apart. Wavenumbers are with the slab held still, so by the reduced mass the stretch of a bond to one of its atoms is too low, by up to about half where that atom is much the lighter. The layer is held still too, so the stretch of a heavy atom's bond to one of its light atoms can be several times too low. The layer serves as the surface. Its atoms stay near their places in the lowest arrangement found in which all touch the slab, and none of the slab's moves by over about 1.8 Å. Each energy is taken against that layer alone. Whatever the equation names is added to the whole layer. Whether such a layer would form, or last at a process's temperature, isn't tested here. Each reactant and product is at its lowest found, in a cell of its own with the whole layer. But SiH2Cl2* was sought by landing the free molecule, so a lower form may lie behind a barrier. A path may pass through such a form, and the values still count from the given one.", "the_layer_alone_in_rev-vdW-DF2": {"copies_by_their_bonds": {"Si to 1 Nb and 1 Si": 9, "Si to 1 Si": 4, "Si to 2 Nb and 2 Si": 2, "Si to 1 Nb and 3 Si": 2, "Si to 1 Nb and 2 Si": 2, "Si to 2 Nb and 1 Si": 1, "Si to 2 Si": 1}, "contacts_of_bonding_length_between_copies": {"Si–Si": 29}}, "search": "The learned potential PET-MAD began 18 scans and 40 guesses with the bonds half made, and refined the lowest. DFT tried 2 of its lowest paths, and a lower one may exist. Moves between sites are taken to be faster than the step.", "known_errors": ["Against 15 barriers of small molecules on Ru, Rh, Ir and NiAl, derived from measurements (three are those of functionals that match molecular beams, one of them RPBE), the mean absolute error was 0.41 eV (46% of the mean size) in rev-vdW-DF2, 0.50 (55%) in r²SCAN+rVV10, 0.35 (39%) in optB88-vdW and 0.16 (18%) in RPBE. On average rev-vdW-DF2 put the 7 from the gas 0.56 eV (77%) too low, the 5 splittings on the surface 0.29 eV (31%) too low and the 3 recombinations 0.28 eV (22%) too high. In rev-vdW-DF2, 29 differences between them of over 0.2 eV (0.87 on average) were 58% off, and 86% had the right sign. So rev-vdW-DF2 missed our pass mark (0.2 eV and 25%, with differences under 50% off and 85% right in sign). RPBE met it. Trends between faces are barely tested. No measured case had a halogen, a precursor or a large ligand, or was on Mo or a silicide.", "That check is of clean faces. Among spectators only two values were checked, water's binding among O on Ru and CO's barrier to burning among O on Rh (with 0.44 of a layer, against the measured 0.5), and the mean absolute error was 0.18 eV (20% of the mean size) in rev-vdW-DF2, 0.33 (37%) in r²SCAN+rVV10, 0.18 (21%) in optB88-vdW and 0.27 (30%) in RPBE. These are too few for a pass.", "A lower arrangement may exist. A fragment that is no step's reactant has seldom had such a start.", "Of 161 random states and tops on covered faces, a search twice as long from another seed found one lower by over 0.1 eV for 29 (18%), by 1.12 eV at most, and only a higher one for 25. It found one for 1 of the 2 that had none.", "In 14 random cases with no spin in the narrower cells, VASP's r²SCAN+rVV10 gave the saddles' heights over their two ends within 0.008 eV of this program's on average (1.0% of their mean size), and 0.04 eV at worst."], "outcome": "The top is a saddle that was converged on DFT's forces, with a negative curvature along its mode. DFT relaxations from its two sides gave the structures before and after it. Those could stop at 0.05 eV/Å, so either may be a shelf and no true minimum.", "top_above_the_reactants_eV": {"covered": {"rev-vdW-DF2": 0.62, "r²SCAN+rVV10": 0.6, "optB88-vdW": 0.66, "RPBE": 0.83, "range": "0.23 eV, 34% of their mean size (0.06 eV without RPBE)"}, "clean": {"r²SCAN+rVV10": 0.19, "optB88-vdW": 0.26}}, "top_above_the_free_molecule_eV": {"covered": {"rev-vdW-DF2": 0.18, "r²SCAN+rVV10": 0.17, "optB88-vdW": 0.12, "RPBE": 1.05, "range": "0.93 eV, 245% of their mean size (0.06 eV without RPBE)", "signs": "agree"}, "clean": {"r²SCAN+rVV10": -0.74, "optB88-vdW": -0.53, "RPBE": 0.18}}, "top_above_the_products_eV": {"covered": {"rev-vdW-DF2": 1.55, "r²SCAN+rVV10": 1.77, "optB88-vdW": 1.75, "RPBE": 1.93, "range": "0.38 eV, 22% of their mean size (0.22 eV without RPBE)"}, "clean": {"r²SCAN+rVV10": 0.99, "optB88-vdW": 0.89, "RPBE": 0.81}}, "reaction_energy_eV": {"covered": {"rev-vdW-DF2": -0.93, "r²SCAN+rVV10": -1.16, "optB88-vdW": -1.09, "RPBE": -1.1, "range": "0.23 eV, 21% of their mean size (0.23 eV without RPBE)", "signs": "agree"}, "clean": {"rev-vdW-DF2": -0.71, "r²SCAN+rVV10": -0.79, "optB88-vdW": -0.64, "RPBE": -0.6}}, "rise_of_the_top_from_the_clean_face_eV": {"r²SCAN+rVV10": 0.91, "optB88-vdW": 0.65, "RPBE": 0.86, "signs": "agree"}, "rates": {"about": "By transition-state theory, at kT/h over the highest in free energy of the top and the two sides, with no tunnelling, diffusion or count of equivalent paths. Where two fragments meet, a constant is per site, and is to be multiplied by both coverages. The adsorbate's atoms vibrate harmonically on a rigid slab, with imaginary modes and those under 50 cm⁻¹ raised to that, which understates the entropy of what is loosely bound. They leave out the layer's own vibrations and the entropy of its arrangements.", "°C": [200, 300, 400], "forward": {"rev-vdW-DF2_zero_point_change_to_the_top_eV": -0.03, "rev-vdW-DF2_prefactor_over_the_top_at_300_°C_per_s": "4.7e+11", "log10_rate_constant_per_s": {"rev-vdW-DF2": [5.3, 6.5, 7.3], "r²SCAN+rVV10": [5.6, 6.6, 7.4], "optB88-vdW": [4.9, 6.1, 7.0], "RPBE": [3.1, 4.6, 5.7], "range": [2.5, 2.0, 1.7], "range_without_RPBE": [0.7, 0.5, 0.4]}}, "backward": {"rev-vdW-DF2_zero_point_change_to_the_top_eV": -0.01, "rev-vdW-DF2_prefactor_over_the_top_at_300_°C_per_s": "1.8e+12", "log10_rate_constant_per_s": {"rev-vdW-DF2": [-4.2, -1.3, 0.7], "r²SCAN+rVV10": [-6.5, -3.2, -0.9], "optB88-vdW": [-6.3, -3.0, -0.8], "RPBE": [-8.2, -4.6, -2.1], "range": [4.0, 3.3, 2.8], "range_without_RPBE": [2.3, 1.9, 1.6]}}, "from_the_gas": {"about": "Of an ideal gas that is trapped at every collision, and then either leaves or takes this step, on 15 sites a nm².", "collisions_per_site_and_s_at_10_Pa": [8000.0, 7300.0, 6700.0], "log10_chance_per_collision": {"rev-vdW-DF2": [-6.1, -5.6, -5.3], "r²SCAN+rVV10": [-6.0, -5.5, -5.2], "optB88-vdW": [-5.5, -5.1, -4.8], "RPBE": [-15.4, -13.3, -11.8], "range": [9.9, 8.2, 7.0], "range_without_RPBE": [0.6, 0.5, 0.5]}}}, "in_rev-vdW-DF2": {"apart": {"SiH2Cl2*": "no bond to the slab", "Cl*": "Cl to 1 Si", "SiH2Cl*": "Si to 1 Si"}, "along_the_path": {"before": {"eV_against_the_top_on_the_structures_mesh": -0.61, "parting_Si2–Cl5_Å": 2.06, "bonded": "no bond to the slab"}, "top": {"eV_against_the_top_on_the_structures_mesh": 0.0, "parting_Si2–Cl5_Å": 2.39, "bonded": "Si to 1 Si; Cl to 1 Si"}, "after": {"eV_against_the_top_on_the_structures_mesh": -0.87, "parting_Si2–Cl5_Å": 4.8, "bonded": "Si to 1 Si; Cl to 1 Si"}}, "at_the_top": {"bonds_to_the_slab_Å": {"Si2–Si(l)": [2.71], "Cl5–Si(l)": [2.49]}, "own_bonds_Å": {"Cl1–Si2": 2.05, "Si2–H3": 1.48, "Si2–H4": 1.48, "Si2–Cl5": 2.39}, "bader_charge_e": -0.2, "bader_charges_e": {"Cl1": -0.73, "Si2": 2.44, "H3": -0.61, "H4": -0.63, "Cl5": -0.66}, "work_function_eV": {"the_layer_alone": 4.68, "with_it": 4.75}, "wavenumbers_cm-1": "170i 25 64 74 100 147 160 215 525 560 699 742 806 2108 2185", "structure_Å": "Cl1 0.00 0.00 4.94; Si2 -0.54 -1.13 3.32; H3 -0.21 -2.57 3.42; H4 -1.12 -0.34 2.20; Cl5 -2.80 -1.63 3.93; Si(l) 1.65 -0.78 1.76; Si(l) -3.17 -2.28 1.56"}}, "notes": ["SiH2Cl2* is bound differently on the clean face (Si to 2 Nb and 1 Si; H to 1 Nb (×2)), so the two faces' values are of unlike states.", "SiH2Cl2* is taken as it lands from the gas, with no full bond from its Si to the slab. A form with one may be much lower, and may be the one in which it lands on another face.", "The two faces' tops are bound in unlike ways, so their difference includes a change of path.", "In RPBE the reactant lies above the free molecule at this structure, so barriers and rates from that state mean little there."], "doubts": ["Some of these results are doubtful; see the notes after them."], "notes_on_the_results": {"doubts": ["In rev-vdW-DF2 1 of 3 starts of SiH2Cl2* on the clean face didn't stay as they were. The lowest of those became SiHCl2* + H*, 0.22 eV above the given state, which may be short-lived.", "Cl* moves an atom of the slab or the layer by 1.18 Å, so it doesn't simply lie on the face as that was cut.", "SiH2Cl* moves an atom of the slab or the layer by 1.19 Å, so it doesn't simply lie on the face as that was cut."]}, "run_times": ["a search for a fragment's layers with the learned potential PET-MAD (120 atoms): 4,608 s on 16 vCPUs (AMD EPYC).", "anneals by molecular dynamics, and relaxations with a learned potential, and not DFT (108 atoms): 109 s on one shared H100.", "relaxations with a learned potential, and not DFT (108 atoms): 1 s on one shared H100.", "rev-vdW-DF2 relaxation of a slab in our DFT code, 5 runs (108 atoms): 69 to 112 s each on 16 vCPUs (AMD EPYC).", "rev-vdW-DF2 single point on a slab in our DFT code, with a search for lower electronic states, 4 runs (108 to 113 atoms): 25 to 235 s each on 16 vCPUs (AMD EPYC).", "a search for a fragment's poses with the learned potential PET-MAD (113 atoms): 580 s on 16 vCPUs (AMD EPYC).", "a search for a step's saddles with the learned potential PET-MAD (113 atoms): 1,577 s on 16 vCPUs (AMD EPYC).", "rev-vdW-DF2 search for a saddle and its ends in our DFT code, with the learned potential PET-MAD choosing the steps (113 atoms): 1,267 s on 16 vCPUs (Intel Xeon).", "r²SCAN+rVV10 single point on a slab in our DFT code, with a search for lower electronic states, 2 runs (108 to 113 atoms): 186 to 526 s each on 16 vCPUs (AMD EPYC, Intel Xeon).", "optB88-vdW single point on a slab in our DFT code, with a search for lower electronic states, 2 runs (108 to 113 atoms): 60 to 140 s each on 16 vCPUs (AMD EPYC, Intel Xeon).", "RPBE single point on a slab in our DFT code, with a search for lower electronic states, 2 runs (108 to 113 atoms): 46 to 109 s each on 16 vCPUs (AMD EPYC, Intel Xeon).", "rev-vdW-DF2 force constants of an adsorbate by finite differences in our DFT code (113 atoms): 477 s on 16 vCPUs (AMD EPYC)."]}